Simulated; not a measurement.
{"formula": "Mg2HfTiN4", "space_group": "P2/m", "property": "large polarons", "method": {"name": "r²SCAN, by Fröhlich's model and Feynman's solution of it, from the band masses, the Born charges and the vibrations at Γ", "program": "dft", "known_error": "In our tests on six simple semiconductors and halides, the electrons' coupling lay within 20% of the value that follows from measurements in five (listed by Devreese, arXiv:cond-mat/0004497) and was half of it in CuCl (whose measured phonon we took from memory), and holes, edges of d or f bands and compounds of Pb, Bi or Po weren't tested."}, "notes": ["Spin–orbit coupling is left out. Where an edge is made of the levels of Hf, other than s levels, it can change that carrier's mass severalfold, and the other values change with the mass.", "Masses are in electron masses, at the polar phonons' energy from each band edge, and α is the Fröhlich coupling. The model leaves out short-range forces, which can trap a carrier whatever its α.", "Here k is in the reciprocal vectors of the cell that is given."], "caution": "Some of these results are doubtful; see the notes after them.", "structure": {"cell": {"a": 5.363, "b": 3.103, "c": 5.36, "beta": 109.45}, "sites": [["Mg", "1a", 0, 0, 0], ["Mg", "1e", 0.5, 0.5, 0], ["Hf", "1f", 0, 0.5, 0.5], ["Ti", "1g", 0.5, 0, 0.5], ["N", "2m", 0.2532, 0, 0.7356], ["N", "2n", 0.2639, 0.5, 0.2685]], "relaxed_in": "r²SCAN", "starting_structure": "a calculated one from the Alexandria database"}, "values": {"electron_frohlich_coupling": null, "electron_polaron_binding_meV": null, "electron_polaron_mass_m_e": null, "hole_frohlich_coupling": null, "hole_polaron_binding_meV": null, "hole_polaron_mass_m_e": null, "mean_longitudinal_polar_phonon_meV": null}, "ground_state": {"method": "r²SCAN", "program": "dft", "energy_above_hull_meV_per_atom": 30, "magnetic_order": "none"}, "notes_on_the_results": {"notes": ["A vibration at Γ is imaginary, at 182i cm⁻¹, so the crystal would distort. That vibration's kinetic energy is 64% Ti and 31% N.", "ε∞ is 8.73. What follows is for the undistorted crystal, and leaves out any vibration that stays imaginary with the long wave's own field. By the others, 1/ε∞ − 1/ε₀, as a mean over directions, is 0.129. The longitudinal polar modes that screen most lie between 12 and 86 meV. One mean stands for them only roughly. Of all this, only ε∞ counts as a value.", "Electrons, at Γ: the conductivity mass is 0.45, and α uses ⟨√m⟩² = 0.51. Summed over the polar modes, α is 1.67, and with a mean phonon of 49 meV the length √(ħ/2mω) is 12.3 Å. The polaron is bound by 84.3 meV, and its mass is 0.67. With the band's anisotropy, the coupling is taken to add to the polaron's mass as α = 2.07 would in a round band. By direction and band, the masses run from about 0.30 to 1.7 or more, so one mass stands for them only roughly. None of these numbers for the electrons counts as a value, since the crystal would distort, and since in r²SCAN another valley at the zone-boundary point k = (0.5, 0.5, −0.5), or a flat stretch of the band, lies within 0.05 eV of their edge, and the model leaves that out.", "Holes, at Γ: the conductivity mass is 0.51, and α uses ⟨√m⟩² = 0.58, over 2 bands. Summed over the polar modes, α is 1.89, and with a mean phonon of 47 meV the length √(ħ/2mω) is 11.8 Å. The polaron is bound by 91.6 meV, and its mass is 0.77. With the band's anisotropy, the coupling is taken to add to the polaron's mass as α = 2.17 would in a round band. The bands' mixing, which is left out, would make the polaron heavier. By direction and band, the masses run from about 0.22 to 2.1 or more, so one mass stands for them only roughly. None of these numbers for the holes counts as a value, since the crystal would distort.", "With so narrow a calculated gap, ε∞ and a light band's mass can be far off, and the polarons' values with them.", "The remaining notes are on the crystal's structure and ground state.", "At its size, the gap in r²SCAN is typically 20 to 40% too narrow, by our tests, and can be under half the real one."]}, "run_times": {"this_property": ["r²SCAN DFPT Γ-point phonons, permittivity and Born charges with their ground state (8 atoms, 250 k-points, further k-points of its own for the field's response): 44 s on 16 vCPUs (AMD EPYC).", "r²SCAN single point with band energies, 3 runs (8 atoms, 250 k-points): from 8 s (bands at 16 k-points) to 12 s (bands at 105 k-points) on 4 vCPUs (AMD EPYC), summing to 29 s.", "Together these used 14 vCPU-minutes."]}}